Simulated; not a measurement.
{"formula": "Na2LaPuS4", "space_group": "P2/m", "property": "magnetic ordering temperature, exchange couplings and magnons", "method": {"name": "r²SCAN fit to collinear orders' energies, with a classical Monte Carlo", "program": "The DFT code and UppASD 6.0.2", "known_error": "Our tests had too few crystals with such spins to give its error."}, "notes": ["These values belong to the calculated collinear order, which may well not be the real one, and another order would have others.", "The couplings are from the energies of collinear orders, with the relaxed crystal held. 20 runs were made, in cells of up to 32 atoms. The k-meshes have 24 to 60 points.", "The Curie–Weiss temperature is much rougher than an ordering temperature, and can have the wrong sign where couplings compete.", "With the same couplings, quantum spins S would have mean-field and Curie–Weiss temperatures (S + 1)/S times as large as these classical ones.", "The remaining notes are on the crystal's structure and ground state.", "A partly filled 5f shell has several states in r²SCAN, and a calculation can end in one that is up to 0.1 eV per atom above the lowest, with another gap and another ranking of the magnetic orders.", "r²SCAN puts the filled 5f levels of plutonium too high and the empty ones too low, so the real gap may be much wider than r²SCAN's.", "With spin–orbit coupling a gap in r²SCAN is usually too narrow, so it needn't be nearer the real one than the gap without.", "r²SCAN can choose the wrong magnetic order, or give one to a crystal that really has none."], "caution": "Some of these results are doubtful; see the notes after them.", "structure": {"cell": {"a": 7.027, "b": 4.173, "c": 7.186, "beta": 110.04}, "sites": [["Na", "1a", 0, 0, 0], ["Na", "1f", 0, 0.5, 0.5], ["La", "1e", 0.5, 0.5, 0], ["Pu", "1g", 0.5, 0, 0.5], ["S", "2m", 0.2643, 0, 0.7481], ["S", "2n", 0.2679, 0.5, 0.263]], "relaxed_in": "r²SCAN", "starting_structure": "a calculated one from the Alexandria database"}, "values": {"curie_temperature_K": null}, "ground_state": {"method": "r²SCAN", "program": "dft", "energy_above_hull_meV_per_atom": 3, "magnetic_order": "ferromagnetic", "kind_of_order_is_decided_in_this_method": false}, "notes_on_the_results": {"notes": ["The fit is too poor for any of the figures below to be given as a value. Such a misfit comes from couplings of more than two spins, from orbitals that are filled differently in different orders, or from longer couplings than could be fitted.", "They are fitted to E = −Σ J e·e over pairs of unit vectors, so a positive J favours parallel spins. There are 7 couplings, out to 8.3 Å, which take in those of longer bonds. Of the couplings, 6 are too small to tell from none, and taken as none. The fit misses the energies by 0.31 meV per spin, where those energies span 1.8 meV per spin. The spins are Pu 5.0 μB, by the orders' net moments. Spin–orbit coupling is left out, and the functional describes the f moments of Pu badly, so what follows may be far from the truth.", "The chief couplings in meV, each with the first atom's number of such neighbours: Pu–Pu −0.56 (2 at 8.35 Å).", "All of one atom's couplings add up to: Pu −1.11 meV.", "Cooled in UppASD, the model ends in a spiral or canted state, 1.1 meV per spin below this order. In that state the Pu–Pu pairs at 8.35 Å that are parallel in this order have a mean cosine of −1.00.", "In a classical Monte Carlo (UppASD) it is disordered even at a twenty-fifth of the 4.1 K of mean field, so no ordering temperature or magnons are given. Its couplings of over a twentieth of the strongest join the spins only into chains. The Curie–Weiss temperature is −4.3 K for these classical spins.", "The remaining notes are on the crystal's structure and ground state.", "The ground state's moments on plutonium are the spins alone, without the orbital moments that spin–orbit coupling brings. The real moments on plutonium, and their order, may be quite different, or they may vanish.", "The magnetic order is undecided, since the lowest states are too close to rank with confidence.", "The gap depends on the order: in r²SCAN and on the same k-points, another state, with opposed spins and no net moment, has a gap that is 0.23 eV wider."]}, "run_times": {"this_property": ["r²SCAN single point, 20 runs (spin-polarised): from 12 s (16 atoms, 60 k-points) to 4.3 min (32 atoms, 32 k-points) on 16 vCPUs, summing to 23 min.", "UppASD, classical Heisenberg Monte Carlo temperature scan with the model's ground state (1 spin and 1 coupling per cell, supercells of some thousands of spins): 11 s on 16 vCPUs (Intel Xeon).", "Together these used 6.2 vCPU-hours."]}}